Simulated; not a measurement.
{"material": "I4/mmm In(110) on Pnnm Bi₂O₂S(021)", "family": "metals on semiconductors and insulators", "design": {"substrate": "Bi2O2S", "film": "In", "fit": 1}, "method": "One abrupt interface between two stoichiometric slabs in vacuum, at 0 K, with the film strained to the substrate. Indices are on the axes of each space group's standard setting. Each crystal was relaxed beforehand in r²SCAN+rVV10 in VASP. The learned potential PET-MAD ranked its faces and endings, and with D3 chose the arrangement, and but for magnetic metals and some other magnets set the film's thinning and inner displacements and each slab's far face, which DFT holds as they are. r²SCAN+rVV10 in our DFT code (PAW, 480 eV, dipole correction) relaxed up to 6 Å on each side of the interface, and the same atoms of each slab alone, for up to three pairs of endings. The values are those of the pair with the highest work of separation less the cost of its two cuts, which is the potential's less what the bare slabs gain in DFT. Band edges are those of the unstrained bulk crystals in HSE06, plus any spin–orbit shift, lined up by the atoms' potentials in each slab's middle, and followed to the interface along any field there. The spin–orbit shifts of Bi₂O₂S are HSE06's own, on that build. They're how far the whole zone's edges move, against the mean potential, when the coupling is turned on.", "check_against_measurements": {"summary": "The barriers were compared with published measurements on 249 pairs, whatever face was measured and with a pair's two barriers related by its measured gap, and were 0.45 eV off for electrons and 0.53 for holes (root mean square), with the largest misses on wide gaps. Their differences between two substrates under one metal beat predicting none, though for electrons only narrowly without the gaps of over 5 eV, but those between two metals on one substrate didn't: they were 0.44 eV off against 0.38, though 70% of those measured at 0.2 eV or more had the right sign. The works were compared with those of 62 pairs, mostly from liquid drops on ceramics or glass and then raised by 28% (the median by which the solid metals' calculated surface energies exceed their liquids' measured surface tensions), and were 0.76 J/m² too high on average, most of all on nitrides, SiC and diamond, and their differences were worse than predicting none (1.04 against 0.54 J/m²). The dipole is unchecked. Where two metals' barriers were calculated to differ by 0.65 eV or more, the measured difference was typically a third of that, so a ranking of metals is the calculation's, and may not hold in real contacts. The 25 electron barriers that were calculated at 0.6 eV or less, with 1.5 eV or more for holes, were 0.5 eV too low on average. About a fifth of the library was added after this comparison: most of its magnets, ordered alloys and semimetals, every crystal of over 24 atoms, and those with Pr, Nd or a noble gas. Eleven electron barriers with those metals, seven of them Cr's, were then 0.77 eV off, or 0.43 without Cr on BN, which was 2.2 eV too low. Three more were stopped unfinished.", "properties": {"electron barrier": {"bar": "missed, with an error in a change of substrate of 0.63 eV, against a bar of 0.40 and 1.31 for predicting no change", "least_change_taken_as_resolved": "0.65 eV"}, "hole barrier": {"bar": "missed, with an error in a change of substrate of 0.80 eV, against a bar of 0.40 and 1.71 for predicting no change", "least_change_taken_as_resolved": "0.8 eV"}}, "failed": {"a barrier's change between two metals on one substrate": "an error of 0.44 eV, against a bar of 0.40 and 0.38 for predicting no change", "work of separation": "an error in a change of 1.04 J/m², against a bar of 0.45 and 0.54 for predicting no change"}}, "known_limit": "Against measurements of liquid metals on crystals with a gap, this method's works of separation did worse than predicting no change. They are those of ideal, clean faces, and can be many times the measured ones, above all on diamond, SiC and nitrides.", "warnings": ["Nothing tests how far the two crystals would react in time, or whether this interface could be grown. Other faces, endings or oxygen contents can give very different values."], "caution": "Some of these results are doubtful; see the notes after them.", "substrate": {"formula": "Bi2O2S", "space_group": "Pnnm", "lattice_lengths_A": [3.871, 11.922, 3.836], "face": "(021)", "cells_in_the_ending": 1, "outer_planes_before_relaxing": "Bi, O₂S at 0.7 Å, Bi₂ at 1.5 Å, O₂S at 2.3 Å (the cut goes through a plane of Bi₂, and leaves it partly filled, with Bi)", "on_the_relaxed_bare_face": "each element's outermost atom lies at a depth of 0.0 Å for Bi, 0.4 Å for O and 0.6 Å for S", "hse06_gap_eV": 1.23, "r2scan_rvv10_gap_without_spin_orbit_coupling_eV": 1.17, "spin_orbit_coupling_included": true, "bare_ionisation_energy_eV": 5.45, "bare_electron_affinity_eV": 4.22}, "film": {"formula": "In", "space_group": "I4/mmm", "lattice_lengths_A": null, "face": "(110)", "cells_in_the_ending": 1, "outer_planes_before_relaxing": "In, In at 2.3 Å", "note": "The lattice lengths are the unstrained crystal's, and the bare levels the strained film's.", "bare_work_function_eV": 4.11}, "fit": null, "values": {"electron_barrier_eV": null, "hole_barrier_eV": null, "work_of_separation_J_per_m2": 0.67, "shortest_distance_across_A": 2.26, "interface_dipole_eV": null}, "standard_errors": {"electron_barrier_eV": null, "hole_barrier_eV": null, "interface_dipole_eV": null}, "definitions": {"electron_barrier_eV": "The substrate's conduction edge less the Fermi level.", "hole_barrier_eV": "The Fermi level less the substrate's valence edge.", "work_of_separation_J_per_m2": "The energy to part the interface into two relaxed slabs, with the film still strained.", "shortest_distance_across_A": "The shortest distance between an atom of the substrate and one of the film.", "interface_dipole_eV": "How far joining raises the film's levels against the substrate's, from where a common vacuum level puts them.", "standard_errors": "Rough allowances for tied endings, a field in a slab, charge in r²SCAN's bands or a semimetal's gap on the k-mesh. They aren't statistical, and leave out the method's own error."}, "search": ["the learned potential PET-MAD, with D3's dispersion, relaxed 32 placings, and has a work of separation of 0.66 J/m² for this one", "Bi₂O₂S ends, before relaxing and in one cell of its face, in Bi, O₂S at 0.7 Å, Bi₂ at 1.5 Å, O₂S at 2.3 Å (the cut goes through a plane of Bi₂, and leaves it partly filled, with Bi)"], "other_endings": [], "bonding": "shortest distance across 2.26 Å (In–O, the film's atom first); contacts within 1.17 times their covalent radii and 0.7 Å of both atoms' shortest: In–O 3.6 per nm² at 2.26–2.29 Å, In–S 1.8 per nm² at 2.74–2.76 Å, In–Bi 0.9 per nm² at 3.05 Å", "structure": {"cell_A": [[7.741, 0.0, 0.0], [0.0, 14.176, 0.0], [0.0, 0.0, 48.0]], "symbols": "Bi O S O Bi Bi O S O Bi Bi O S O Bi Bi O S O Bi Bi O S O Bi Bi O S O Bi Bi O S O Bi Bi O S O Bi Bi O S O Bi Bi O S O Bi Bi O S O Bi Bi O S O Bi Bi O S O Bi Bi O S O Bi Bi O S O Bi Bi O S O Bi Bi O S O Bi Bi O S O Bi Bi O S O Bi Bi O S O Bi Bi O S O Bi Bi O S O Bi Bi O S O Bi Bi O S O Bi Bi O S O Bi Bi O S O Bi Bi O S O Bi Bi O S O Bi In In In In In In In In In In In In In In In In In In In In In In In In In In In In In In In In In In In In In In In In In In In In In In In In In In", "substrate_atoms": 140, "positions_from_the_learned_potential_A": [[0.03, 5.68, 7.26], [2.13, 4.41, 7.67], [2.17, 7.66, 7.9], [1.7, 11.39, 7.98], [3.38, 10.32, 8.68], [1.69, 13.44, 8.87], [3.65, 12.47, 9.49], [0.04, 1.79, 9.58], [0.18, 5.29, 9.37], [2.15, 3.99, 9.77], [0.27, 7.28, 10.47], [2.17, 6.3, 11.14], [2.08, 9.87, 11.05], [1.72, 13.4, 11.07], [3.58, 12.42, 11.84], [1.51, 1.49, 12.04], [3.65, 0.26, 12.73], [0.0, 3.8, 12.73], [0.22, 7.33, 12.74], [2.25, 6.27, 13.42], [0.31, 9.45, 13.66], [2.16, 8.39, 14.34], [1.94, 11.92, 14.35], [1.71, 1.28, 14.35], [3.56, 0.22, 15.04], [1.62, 3.4, 15.27], [3.65, 2.34, 15.95], [0.0, 5.87, 15.96], [0.22, 9.41, 15.96], [2.25, 8.35, 16.65], [0.31, 11.53, 16.88], [2.16, 10.46, 17.57], [1.94, 14.0, 17.57], [1.71, 3.36, 17.58], [3.56, 2.3, 18.26], [1.62, 5.48, 18.5], [3.65, 4.41, 19.18], [0.0, 7.95, 19.18], [0.22, 11.49, 19.19], [2.25, 10.42, 19.87], [0.31, 13.6, 20.11], [2.16, 12.54, 20.79], [1.94, 1.9, 20.8], [1.71, 5.43, 20.8], [3.56, 4.37, 21.49], [1.62, 7.55, 21.72], [3.65, 6.49, 22.4], [0.0, 10.03, 22.41], [0.22, 13.56, 22.42], [2.25, 12.5, 23.1], [0.31, 1.5, 23.33], [2.14, 0.45, 24.05], [1.87, 3.99, 24.08], [1.74, 7.48, 24.02], [3.62, 6.33, 24.66], [1.75, 9.53, 24.86], [3.73, 8.5, 25.59], [0.06, 12.2, 25.67], [0.17, 1.52, 25.7], [2.18, 0.42, 26.28], [0.2, 3.59, 26.74], [2.08, 2.55, 27.34], [1.88, 6.19, 27.15], [1.82, 9.51, 27.15], [3.74, 8.07, 27.81], [1.83, 11.52, 27.91], [3.62, 10.68, 28.93], [0.1, 0.26, 28.91], [0.15, 3.56, 29.07], [2.1, 2.34, 29.56], [3.9, 5.68, 7.26], [6.0, 4.41, 7.67], [6.04, 7.66, 7.9], [5.57, 11.39, 7.98], [7.25, 10.32, 8.68], [5.56, 13.44, 8.87], [7.52, 12.47, 9.49], [3.92, 1.79, 9.58], [4.05, 5.29, 9.37], [6.02, 3.99, 9.77], [4.14, 7.28, 10.47], [6.04, 6.3, 11.14], [5.95, 9.87, 11.05], [5.59, 13.4, 11.07], [7.45, 12.42, 11.84], [5.38, 1.49, 12.04], [7.52, 0.26, 12.73], [3.87, 3.8, 12.73], [4.09, 7.33, 12.74], [6.12, 6.27, 13.42], [4.18, 9.45, 13.66], [6.03, 8.39, 14.34], [5.81, 11.92, 14.35], [5.58, 1.28, 14.35], [7.43, 0.22, 15.04], [5.49, 3.4, 15.27], [7.52, 2.34, 15.95], [3.87, 5.87, 15.96], [4.09, 9.41, 15.96], [6.12, 8.35, 16.65], [4.18, 11.53, 16.88], [6.03, 10.46, 17.57], [5.81, 14.0, 17.57], [5.58, 3.36, 17.58], [7.43, 2.3, 18.26], [5.49, 5.48, 18.5], [7.52, 4.41, 19.18], [3.87, 7.95, 19.18], [4.09, 11.49, 19.19], [6.12, 10.42, 19.87], [4.18, 13.6, 20.11], [6.03, 12.54, 20.79], [5.81, 1.9, 20.8], [5.58, 5.43, 20.8], [7.43, 4.37, 21.49], [5.49, 7.55, 21.72], [7.52, 6.49, 22.4], [3.87, 10.03, 22.41], [4.09, 13.56, 22.42], [6.12, 12.5, 23.1], [4.18, 1.5, 23.33], [6.01, 0.43, 24.05], [5.76, 3.99, 24.1], [5.62, 7.5, 24.02], [7.48, 6.38, 24.67], [5.59, 9.55, 24.94], [7.57, 8.55, 25.6], [3.87, 12.14, 25.77], [4.06, 1.5, 25.7], [6.06, 0.34, 26.29], [4.1, 3.6, 26.74], [5.97, 2.53, 27.37], [5.68, 6.18, 27.23], [5.68, 9.52, 27.32], [7.63, 8.38, 27.84], [5.62, 11.46, 28.33], [0.03, 10.54, 28.84], [3.97, 0.31, 28.94], [4.0, 3.54, 29.03], [5.98, 2.15, 29.57], [0.91, 7.01, 40.74], [1.69, 4.89, 38.38], [0.91, 7.01, 36.05], [0.66, 5.36, 33.41], [1.94, 6.98, 30.77], [4.01, 5.6, 40.74], [4.78, 3.47, 38.38], [4.01, 5.59, 36.05], [5.98, 3.22, 33.16], [4.37, 5.32, 30.36], [7.1, 4.18, 40.74], [0.14, 2.06, 38.38], [7.11, 4.18, 36.05], [0.79, 1.77, 33.13], [7.31, 5.29, 30.4], [2.46, 2.76, 40.74], [3.23, 0.64, 38.38], [2.46, 2.76, 36.05], [3.69, 0.91, 33.69], [3.11, 3.93, 32.83], [5.56, 1.34, 40.74], [6.33, 13.4, 38.38], [5.56, 1.34, 36.05], [6.47, 13.5, 33.88], [0.57, 13.47, 31.34], [0.91, 14.1, 40.74], [1.69, 11.98, 38.38], [0.91, 14.1, 36.05], [1.76, 11.84, 33.81], [3.45, 13.37, 31.29], [4.01, 12.68, 40.74], [4.78, 10.56, 38.38], [4.01, 12.68, 36.05], [4.68, 10.44, 33.85], [5.81, 11.8, 31.48], [7.1, 11.27, 40.74], [0.14, 9.14, 38.38], [7.11, 11.26, 36.05], [7.66, 9.01, 33.79], [0.47, 10.18, 31.02], [2.46, 9.85, 40.74], [3.23, 7.73, 38.38], [2.46, 9.85, 36.05], [2.85, 7.74, 33.63], [3.33, 9.82, 30.98], [5.56, 8.43, 40.74], [6.33, 6.31, 38.38], [5.56, 8.43, 36.05], [5.57, 6.4, 33.56], [5.85, 8.23, 31.16]], "relaxed_positions_A": [[0.03, 5.68, 7.26], [2.13, 4.41, 7.67], [2.17, 7.66, 7.9], [1.7, 11.39, 7.98], [3.38, 10.32, 8.68], [1.69, 13.44, 8.87], [3.65, 12.47, 9.49], [0.04, 1.79, 9.58], [0.18, 5.29, 9.37], [2.15, 3.99, 9.77], [0.27, 7.28, 10.47], [2.17, 6.3, 11.14], [2.08, 9.87, 11.05], [1.72, 13.4, 11.07], [3.58, 12.42, 11.84], [1.51, 1.49, 12.04], [3.65, 0.26, 12.73], [0.0, 3.8, 12.73], [0.22, 7.33, 12.74], [2.25, 6.27, 13.42], [0.31, 9.45, 13.66], [2.16, 8.39, 14.34], [1.94, 11.92, 14.35], [1.71, 1.28, 14.35], [3.56, 0.22, 15.04], [1.62, 3.4, 15.27], [3.65, 2.34, 15.95], [0.0, 5.87, 15.96], [0.22, 9.41, 15.96], [2.25, 8.35, 16.65], [0.31, 11.53, 16.88], [2.16, 10.46, 17.57], [1.94, 14.0, 17.57], [1.71, 3.36, 17.58], [3.56, 2.3, 18.26], [1.62, 5.48, 18.5], [3.65, 4.41, 19.18], [0.0, 7.95, 19.18], [0.22, 11.49, 19.19], [2.25, 10.42, 19.87], [0.31, 13.6, 20.11], [2.16, 12.54, 20.79], [1.94, 1.9, 20.8], [1.71, 5.43, 20.8], [3.56, 4.37, 21.49], [1.62, 7.55, 21.72], [3.65, 6.49, 22.4], [0.0, 10.03, 22.41], [0.22, 13.56, 22.42], [2.25, 12.5, 23.1], [0.31, 1.5, 23.33], [2.15, 0.46, 24.01], [1.9, 3.99, 24.02], [1.74, 7.48, 24.01], [3.58, 6.33, 24.68], [1.74, 9.52, 24.88], [3.74, 8.51, 25.61], [0.09, 12.21, 25.6], [0.18, 1.49, 25.67], [2.21, 0.36, 26.25], [0.2, 3.54, 26.74], [2.09, 2.51, 27.34], [1.89, 6.16, 27.11], [1.81, 9.5, 27.15], [3.74, 8.15, 27.84], [1.83, 11.51, 27.94], [3.6, 10.58, 28.89], [0.14, 0.2, 28.91], [0.14, 3.48, 29.0], [2.09, 2.25, 29.53], [3.9, 5.68, 7.26], [6.0, 4.41, 7.67], [6.04, 7.66, 7.9], [5.57, 11.39, 7.98], [7.25, 10.32, 8.68], [5.56, 13.44, 8.87], [7.52, 12.47, 9.49], [3.92, 1.79, 9.58], [4.05, 5.29, 9.37], [6.02, 3.99, 9.77], [4.14, 7.28, 10.47], [6.04, 6.3, 11.14], [5.95, 9.87, 11.05], [5.59, 13.4, 11.07], [7.45, 12.42, 11.84], [5.38, 1.49, 12.04], [7.52, 0.26, 12.73], [3.87, 3.8, 12.73], [4.09, 7.33, 12.74], [6.12, 6.27, 13.42], [4.18, 9.45, 13.66], [6.03, 8.39, 14.34], [5.81, 11.92, 14.35], [5.58, 1.28, 14.35], [7.43, 0.22, 15.04], [5.49, 3.4, 15.27], [7.52, 2.34, 15.95], [3.87, 5.87, 15.96], [4.09, 9.41, 15.96], [6.12, 8.35, 16.65], [4.18, 11.53, 16.88], [6.03, 10.46, 17.57], [5.81, 14.0, 17.57], [5.58, 3.36, 17.58], [7.43, 2.3, 18.26], [5.49, 5.48, 18.5], [7.52, 4.41, 19.18], [3.87, 7.95, 19.18], [4.09, 11.49, 19.19], [6.12, 10.42, 19.87], [4.18, 13.6, 20.11], [6.03, 12.54, 20.79], [5.81, 1.9, 20.8], [5.58, 5.43, 20.8], [7.43, 4.37, 21.49], [5.49, 7.55, 21.72], [7.52, 6.49, 22.4], [3.87, 10.03, 22.41], [4.09, 13.56, 22.42], [6.12, 12.5, 23.1], [4.18, 1.5, 23.33], [6.01, 0.43, 24.03], [5.76, 4.01, 24.03], [5.63, 7.53, 24.01], [7.44, 6.38, 24.69], [5.59, 9.56, 25.0], [7.56, 8.55, 25.62], [3.84, 12.18, 25.64], [4.05, 1.48, 25.66], [6.09, 0.28, 26.27], [4.1, 3.55, 26.75], [5.98, 2.48, 27.33], [5.7, 6.17, 27.21], [5.68, 9.51, 27.36], [7.61, 8.38, 27.88], [5.62, 11.5, 28.46], [0.04, 10.56, 28.83], [3.92, 0.2, 28.91], [4.03, 3.46, 29.01], [5.97, 2.1, 29.53], [1.01, 6.85, 40.84], [1.78, 4.73, 38.48], [1.01, 6.84, 36.16], [0.6, 5.4, 33.56], [1.9, 6.91, 30.74], [4.11, 5.43, 40.84], [4.88, 3.31, 38.48], [4.11, 5.43, 36.16], [6.39, 3.35, 32.68], [4.32, 5.27, 30.32], [7.2, 4.01, 40.84], [0.24, 1.89, 38.48], [7.2, 4.01, 36.16], [1.1, 1.58, 33.43], [7.3, 5.22, 30.32], [2.56, 2.59, 40.84], [3.33, 0.47, 38.48], [2.56, 2.59, 36.16], [4.27, 1.4, 33.46], [3.28, 4.22, 33.11], [5.66, 1.18, 40.84], [6.43, 13.23, 38.48], [5.66, 1.17, 36.16], [6.47, 13.34, 33.98], [0.54, 13.4, 31.46], [1.01, 13.94, 40.84], [1.78, 11.81, 38.48], [1.01, 13.93, 36.16], [1.71, 11.64, 33.9], [3.47, 13.56, 31.48], [4.11, 12.52, 40.84], [4.88, 10.4, 38.48], [4.11, 12.52, 36.16], [4.64, 10.36, 33.88], [5.72, 11.75, 31.49], [7.2, 11.1, 40.84], [0.24, 8.98, 38.48], [7.2, 11.1, 36.16], [7.5, 8.9, 33.75], [0.47, 10.23, 31.05], [2.56, 9.68, 40.84], [3.33, 7.56, 38.48], [2.56, 9.68, 36.16], [2.65, 7.83, 33.58], [3.32, 9.73, 30.98], [5.66, 8.27, 40.84], [6.43, 6.14, 38.48], [5.66, 8.26, 36.16], [5.39, 6.48, 33.53], [5.89, 8.18, 31.1]], "largest_force_eV_per_A": 0.062}, "notes_on_the_results": {"warnings": ["Bi₂O₂S's bare levels, and so the dipole, are those of its partly filled plane, and may be far from a real surface's. So may the line-up, where the crystals hardly bond.", "The Fermi level has reached r²SCAN's own conduction band, whose carriers hold it back, so the barriers are less sure. The edges are read just behind the relaxed atoms.", "The joined cell has rearranged, moving an atom of In in In by 3.3 Å, and another search could end elsewhere.", "The calculated cell of In differs in shape from its measured one by over 5%, so the fit and the strains may not be the real crystal's.", "In the joined cell, through much of the slab of In, some distances between neighbours have changed by about 0.4 Å beyond any strain, so it may no longer have the structure that is named.", "The comparison with measurements had no search of the whole zone, and took every spin–orbit shift from r²SCAN, so it doesn't test how the edges of Bi₂O₂S are found here."], "why_null": "Values of lattice_lengths_A, electron_barrier_eV, hole_barrier_eV, interface_dipole_eV and fit that aren't known to be sound are left out."}, "run_times": ["structure search with the learned potential PET-MAD and D3 (190 atoms): 585 s on 16 vCPUs (AMD EPYC).", "r²SCAN+rVV10 potentials and edges of a bulk crystal in our DFT code (10 atoms): 5 s on 16 vCPUs (AMD EPYC).", "HSE06 band edges of a bulk crystal in our DFT code (10 atoms): 12 s on 16 vCPUs (AMD EPYC).", "r²SCAN+rVV10 relaxation of a slab in our DFT code, 3 runs (50 to 190 atoms): 32 to 1,208 s each on 16 vCPUs (Intel Xeon).", "r²SCAN+rVV10 single point of a slab in our DFT code, 3 runs (50 to 190 atoms): 16 to 512 s each on 16 vCPUs (AMD EPYC, Intel Xeon).", "HSE06 band edges of Bi₂O₂S, at listed points and over the zone, in our DFT code (10 atoms): 16 s on 16 vCPUs (AMD EPYC).", "HSE06 band edges of Bi₂O₂S over the zone, without and with spin–orbit coupling, each started from r²SCAN, in our DFT code (10 atoms): 203 s on 16 vCPUs (Intel Xeon)."]}